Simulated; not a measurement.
{"formula": "Ba2MgGa2P4", "space_group": "C2/m", "property": "point defect", "of": {"defect": "C on P's site", "site": ["P", "4i", 0.214, 0, 0.1839]}, "method": {"name": "DD-RSH-CAM supercell at one k-point, with the atoms held where r²SCAN left them after a search in PBEsol, and corrected for its size", "program": "VASP 6.6.1, with our DFT code for the band gap and the permittivities, and pydefect 0.10.1 for the correction", "known_error": "Four deep acceptors' levels were 0.4 to 1.2 eV deeper than measured."}, "notes": ["Only the nearest neighbours are listed, so longer bonds may be left out."], "values": {"host_band_gap_eV": 0.97, "stable_charges": [1, -1], "transition_levels": [{"charges": "+1/-1", "above_valence_band_eV": 0.58, "below_conduction_band_eV": 0.39}]}, "structure": {"cell": {"a": 15.57, "b": 3.944, "c": 7.37, "beta": 108.85}, "sites": [["Ba", "4i", 0.1223, 0, 0.5443], ["Mg", "2a", 0, 0, 0], ["Ga", "4i", 0.3335, 0, 0.0152], ["P", "4i", 0.214, 0, 0.1839], ["P", "4i", 0.4794, 0, 0.2307]], "relaxed_in": "r²SCAN", "starting_structure": "a calculated one from the Alexandria database"}, "ground_state": {"method": "r²SCAN", "program": "our DFT code", "energy_above_hull_meV_per_atom": 72, "magnetic_order": "none"}, "notes_on_the_results": {"notes": ["Charges from +1 to −1 were calculated, in a supercell of 54 atoms whose images lie 10.6 Å apart. There, at one mean-value k-point, away from Γ, VASP relaxed ten defect structures with PBEsol, and then, with r²SCAN, the best at each charge that the defect held. A relaxation stops, often at its first step in the second functional, once it is predicted to gain under 4 meV more in the first or 8 meV in the second, and that gain is counted. One that runs out of steps may have up to 50 meV left. The size correction (after Kumagai and Oba) uses a static permittivity of 18 to 36 by axis. Of two sites it is on the one that is lowest at a charge of −1, by 0.92 eV in PBEsol. Its other charges were started only there, and on another site its levels may differ.", "VASP then ran DD-RSH-CAM on two of the defect's structures and on the perfect cell, with the atoms held. Those are the states that were stable in r²SCAN or might become so, and the hybrid hasn't tested any other charge. The valence-band top is the perfect cell's highest level, moved by r²SCAN's step from its k-point to the true top, and the gap of 1.0 eV is DD-RSH-CAM's by our DFT code. DD-RSH-CAM's share of exact exchange falls from 100% at short range to 10% at long range, which is the inverse of the crystal's electronic permittivity, and is half way between at 0.4 Å.", "As the Fermi level rises through the gap, the defect's charge goes from +1 to −1. (+1/−1) lies 0.58 eV above the valence-band top and 0.39 eV below the conduction-band bottom. It takes more than one electron at once (negative U), and there the charge 0 lies 0.38 eV higher by a hydrogen-like estimate.", "Counting from the valence-band top, the study from r²SCAN's energies, in HSE06's gap of 0.9 eV, has (+1/−1) at 0.53 eV. That puts (+1/−1) 0.38 eV below HSE06's conduction-band bottom.", "At a charge of −1, it has 3 Ga at 2.04 to 2.12 Å and 3 Ba at 3.16 to 3.28 Å, where P had 3 Ga at 2.43 to 2.55 Å, 1 Mg at 3.17 Å and 3 Ba at 3.33 to 3.40 Å (of which 1 Mg is now 3.65 Å away). At a charge of +1, it has 3 Ga at 2.04 to 2.11 Å and 3 Ba at 3.10 to 3.47 Å, where P had 3 Ga at 2.43 to 2.55 Å, 1 Mg at 3.17 Å and 3 Ba at 3.33 to 3.40 Å (of which 1 Mg is now 3.74 Å away), and lies 0.4 Å off the site, and two P have formed a bond of 2.32 Å.", "The remaining notes are on the crystal's structure and ground state.", "At its size, the gap in r²SCAN is typically 20 to 40% too narrow, by our tests, and can be under half the real one."]}, "run_times": {"this_property": ["Our DFT code, r²SCAN DFPT permittivity and Born charges with their ground state (9 atoms, 135 k-points, 450-point k-mesh for the density and further k-points of its own for the field's response): 1.7 min on 16 vCPUs (AMD EPYC).", "Our DFT code, RPA@r²SCAN dielectric matrix at one q-point with its ground state (9 atoms, 4 k-points, 893 empty bands, 150 eV screening cutoff): 21 s on 16 vCPUs (Intel Xeon).", "Our DFT code, DD-RSH-CAM single point (9 atoms, 80 k-points): 96 s on 16 vCPUs (Intel Xeon).", "Our DFT code, DD-RSH-CAM's screened stand-in single point with band energies (9 atoms, 80 k-points, bands at 5 k-points): 2.9 min on 16 vCPUs (AMD EPYC).", "Our DFT code, r²SCAN single point (9 atoms, 48 k-points): 11 s on 4 vCPUs (AMD EPYC).", "Our DFT code, HSE06 single point with band energies (9 atoms, 80 k-points, bands at 5 k-points): 2.4 min on 16 vCPUs (AMD EPYC).", "Our DFT code, r²SCAN single point with band energies (9 atoms, 96 k-points, bands at 4 k-points): 13 s on 4 vCPUs (AMD EPYC).", "Our DFT code, r²SCAN DFPT Γ-point phonons, permittivity and Born charges with their ground state (9 atoms, 135 k-points, 450-point k-mesh for the density and further k-points of its own for the field's response): 72 s on 16 vCPUs (AMD EPYC).", "pydefect, finite-size charge corrections, 11 runs: 2 to 3 s each on 4 vCPUs (AMD EPYC), summing to 24 s.", "Its runs, timed or not, include those on the perfect crystal, and the semilocal search for the defect's structures."]}}